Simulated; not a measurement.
{"formula": "SiC", "space_group": "F-43m", "property": "doping limits", "method": {"name": "r²SCAN supercells of the charged native defects, at one k-point, corrected for their size, and set against HSE06's band edges, with the energies of some that come near setting a limit from a larger supercell of 144 atoms", "program": "VASP 6.6.1, with our DFT code for the band edges and the permittivity, and pydefect 0.10.1 for the correction", "known_error": "Where two crystals' limits differed by 0.75 eV or more, the one with the lower value had reached the higher measured carrier density in 26 of 26 p-type pairs, mostly against three oxides, and 36 of 47 n-type ones, and in wide gaps the limits can be too hopeful by 0.7 eV or more."}, "notes": ["A limit is the Fermi level at which the first of these native defects costs nothing, and says nothing of whether a dopant dissolves or is shallow.", "The remaining notes are on the crystal's structure and ground state.", "The gap in r²SCAN is typically 20 to 30% too narrow, by our tests."], "caution": "The crystal's structure or ground state is in some doubt; see the notes after the results.", "values": {"host_band_gap_eV": 2.23, "p_type_limit_above_valence_band_eV": -0.6, "n_type_limit_below_conduction_band_eV": -2.34, "growth_for_these_limits": "the best for each doping"}, "structure": {"cell": {"a": 4.356}, "sites": [["Si", "4a", 0, 0, 0], ["C", "4c", 0.25, 0.25, 0.25]], "relaxed_in": "r²SCAN", "starting_structure": "a measured one from the Crystallography Open Database"}, "ground_state": {"method": "r²SCAN", "program": "our DFT code", "energy_above_hull_meV_per_atom": 0, "magnetic_order": "none"}, "notes_on_the_results": {"notes": ["The limits are from vacancies of Si and C; interstitial Si and C. Net charges are in brackets, with any spin. With its electrons paired, each is taken at its usual charges, or, if it has none, at growing charges of both signs, up to one that is too great for it, and beyond 4 only as far as its ions' full charges lead. Unpaired electrons are tried where one of those states has a level for them. A listed state needn't be the defect's stable one anywhere in the gap, and at a high charge may include carriers that the host traps beside it. The supercell has 72 atoms, and its images lie 9.7 Å apart. There, at one mean-value k-point, away from Γ, VASP relaxed 45 defect structures with PBEsol, and then, with r²SCAN, each defect's best at each charge that it held. A relaxation stops, often at its first step in the second functional, once it is predicted to gain under 4 meV more in the first or 8 meV in the second, and that gain is counted. One that runs out of steps may have up to 50 meV left. The size correction (after Kumagai and Oba) uses a static permittivity of 9.8.", "Aligned by the mean electrostatic potential, HSE06's valence-band top lies 0.50 eV below r²SCAN's, and its conduction-band bottom 0.01 eV above r²SCAN's, whose gap is 1.72 eV with the supercell's settings. The chemical potentials are bounded by the crystal's competing phases, calculated in our DFT code with r²SCAN at 0 K. Any lower form of its own formula is ignored.", "With r²SCAN, VASP also relaxed the defects that come within 0.2 eV of setting a limit in a larger supercell, of 144 atoms whose images lie 12.7 Å apart, and corrected them likewise. That changed their energies by −0.10 eV for the C vacancy (2+), −0.26 eV for interstitial Si (4+) and −0.23 eV for the Si vacancy (4−). The results include those changes, while the structures and the other defects' energies are the first cell's. The first cell alone gave a p-type limit of −0.64 eV and an n-type limit of −2.40 eV. In our tests, doubling the cell once more moved such defects' pinning levels by 0.03 eV on average, either way, and by 0.16 at most.", "p-type limit: −0.60 eV, counted from the valence-band top into the gap, and so inside the band. Only with the Fermi level there would the C vacancy (2+) cost nothing. This is in the growth that favours p-type doping most, with chemical potentials, counted from the elements at 0 K, of −0.60 eV for Si and 0.00 eV for C, in equilibrium with elemental C.", "In that growth, with the Fermi level at the valence-band top, the formation energies, in the order in which the donors would pin it, are 1.19 eV for the C vacancy (2+), 2.90 eV for interstitial Si (4+), 5.45 eV for interstitial C (4+), 4.40 eV for interstitial Si (3+, spin 1/2), 5.39 eV for interstitial C (3+, spin 1/2), 3.65 eV for interstitial C (2+), 2.97 eV for the C vacancy (+, spin 1/2) and 4.81 eV for interstitial C (+, spin 1/2). Where a defect costs more at a greater charge, by these energies it never takes that charge with the Fermi level in the gap. Around the C vacancy (2+), its 4 nearest Si (at first 1.89 Å away) move about 0.1 Å outwards.", "n-type limit: −2.34 eV, counted from the conduction-band bottom into the gap, and so inside the band. Only with the Fermi level there would the Si vacancy (4−) cost nothing. This is in the growth that favours n-type doping most, with chemical potentials, counted from the elements at 0 K, of 0.00 eV for Si and −0.60 eV for C, in equilibrium with elemental Si.", "In that growth, with the Fermi level at the conduction-band bottom, the formation energies, in the order in which the acceptors would pin it, are 9.36 eV for the Si vacancy (4−), 8.22 eV for the Si vacancy (3−, spin 1/2), 5.95 eV for the C vacancy (2−), 7.33 eV for the Si vacancy (2−, spin 1), 8.65 eV for interstitial C (2−), 4.94 eV for the C vacancy (−, spin 1/2), 6.81 eV for the Si vacancy (−, spin 3/2) and 7.76 eV for interstitial C (−, spin 1/2). Where a defect costs more at a greater charge, by these energies it never takes that charge with the Fermi level in the gap. Around the Si vacancy (4−), its 4 nearest C (at first 1.89 Å away) move about 0.15 Å outwards.", "The C vacancy (4+) and the C vacancy (3+) are left out, since each doesn't hold that charge here, and takes electrons from the valence band or from distant atoms. The C vacancy (4−), the C vacancy (3−), interstitial C (4−) and interstitial C (3−) are left out, since each doesn't hold that charge here, and gives electrons to the conduction band or to distant atoms. Whether a defect holds a charge was tested only in PBEsol or r²SCAN, so a state that is left out might be held with the Fermi level between r²SCAN's band edge and HSE06's. The p-type limit lies beyond r²SCAN's own band edge, so such a state could pin the Fermi level sooner. A hole or an electron in a wide orbital that is made of a band's own states is taken to move with that band's edge from r²SCAN to HSE06. The formation energies above include that change, which is 0.01 eV for interstitial Si (3+, spin 1/2). Far inside a band, a charge state that wasn't calculated can form first. So may one that the defect doesn't hold at the band's edge. Such a limit can therefore be too hopeful, by up to about 1 eV.", "The remaining notes are on the crystal's structure and ground state.", "One structure of this formula that might lie lower, SiC (space group R3m, with 98 atoms in its primitive cell), went uncalculated, so the energy above the hull may be too low."]}, "run_times": {"this_property": ["Our DFT code, r²SCAN single point (2 atoms, 432 k-points): 3 s on 4 vCPUs (AMD EPYC).", "Our DFT code, HSE06 single point with band energies (2 atoms, 432 k-points, bands at 1 k-point): 4 s on 16 vCPUs (AMD EPYC).", "Our DFT code, r²SCAN single point with band energies (2 atoms, 10×10×10 k-mesh, bands at 4 k-points): 3 s on 4 vCPUs (AMD EPYC).", "Our DFT code, r²SCAN DFPT Γ-point phonons, permittivity and Born charges with their ground state (2 atoms, 432 k-points, 432-point k-mesh for the density and further k-points of its own for the field's response): 5 s on 4 vCPUs (AMD EPYC).", "pydefect, finite-size charge corrections, 66 runs: 2 to 4 s each on 4 vCPUs, summing to 2.7 min.", "Its runs, timed or not, include those on the perfect crystal, and any on an element, but not those behind its hull of competing phases."]}}